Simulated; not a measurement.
{"formula": "C8H18N8O4S2", "space_group": "P2_1/c", "property": "electric field gradients and quadrupole couplings", "method": {"name": "r²SCAN+rVV10", "program": "dft", "known_error": "In our tests on 74 crystals, 83 quadrupole couplings of various elements lay typically 10% from the measured ones, and within 25% four times in five, though small ones can be far off."}, "notes": ["The gradients are for atoms at rest. Vzz is the tensor's principal value of largest size. A coupling is the size of eQVzz/h, for the isotope's tabulated quadrupole moment Q (Stone, IAEA, INDC(NDS)-0833, 2021). A site's number counts its element's sites in the structure's order.", "Our tests had no ²H, and no ¹⁴N in a molecule. Where water or a CH₃, NH₃ or NH₄ group turns, a measured coupling is an average, and can be far smaller.", "The remaining notes are on the crystal's structure and ground state.", "In a crystal of molecules, the gap in r²SCAN+rVV10 was typically 35 to 45% narrower than by G₀W₀ in our tests."], "caution": "Some of these results are doubtful; see the notes after them.", "structure": {"cell": {"a": 13.257, "b": 5.18, "c": 11.373, "beta": 108.39}, "sites": [["C", "4e", 0.053, 0.0487, 0.4971], ["C", "4e", 0.095, 0.2162, 0.0763], ["C", "4e", 0.232, 0.6306, 0.3028], ["C", "4e", 0.3561, 0.2133, 0.9175], ["H", "4e", 0.048, 0.098, 0.4018], ["H", "4e", 0.0885, 0.6556, 0.3367], ["H", "4e", 0.1137, 0.6022, 0.0255], ["H", "4e", 0.1068, 0.6222, 0.7297], ["H", "4e", 0.2203, 0.0898, 0.9461], ["H", "4e", 0.2598, 0.6243, 0.6788], ["H", "4e", 0.3098, 0.1501, 0.5602], ["H", "4e", 0.3649, 0.6544, 0.2544], ["H", "4e", 0.4269, 0.0144, 0.5472], ["O", "4e", 0.0423, 0.119, 0.1394], ["O", "4e", 0.1845, 0.1279, 0.0756], ["N", "4e", 0.1371, 0.726, 0.2903], ["N", "4e", 0.2662, 0.0623, 0.8879], ["N", "4e", 0.2894, 0.7208, 0.2357], ["N", "4e", 0.3616, 0.1277, 0.5112], ["S", "4e", 0.4477, 0.2081, 0.8435]], "relaxed_in": "r²SCAN+rVV10", "starting_structure": "a measured one from the Crystallography Open Database"}, "values": {"sites": {"C1": {"Vzz_1e21_V_per_m2": 0.52, "asymmetry": 0.47}, "C2": {"Vzz_1e21_V_per_m2": 4.2, "asymmetry": 0.4}, "C3": {"Vzz_1e21_V_per_m2": 2.45, "asymmetry": 0.62}, "C4": {"Vzz_1e21_V_per_m2": 2.72, "asymmetry": 0.81}, "H1": {"Vzz_1e21_V_per_m2": 2.73, "asymmetry": 0.04, "isotope": "2H", "quadrupole_coupling_size_MHz": 0.189, "highest_NQR_line_MHz": 0.143}, "H2": {"Vzz_1e21_V_per_m2": 3.1, "asymmetry": 0.16, "isotope": "2H", "quadrupole_coupling_size_MHz": 0.214, "highest_NQR_line_MHz": 0.169}, "H3": {"Vzz_1e21_V_per_m2": 2.73, "asymmetry": 0.03, "isotope": "2H", "quadrupole_coupling_size_MHz": 0.189, "highest_NQR_line_MHz": 0.143}, "H4": {"Vzz_1e21_V_per_m2": 2.37, "asymmetry": 0.23, "isotope": "2H", "quadrupole_coupling_size_MHz": 0.164, "highest_NQR_line_MHz": 0.132}, "H5": {"Vzz_1e21_V_per_m2": 2.36, "asymmetry": 0.3, "isotope": "2H", "quadrupole_coupling_size_MHz": 0.163, "highest_NQR_line_MHz": 0.135}, "H6": {"Vzz_1e21_V_per_m2": 2.79, "asymmetry": 0.21, "isotope": "2H", "quadrupole_coupling_size_MHz": 0.193, "highest_NQR_line_MHz": 0.155}, "H7": {"Vzz_1e21_V_per_m2": 3.27, "asymmetry": 0.19, "isotope": "2H", "quadrupole_coupling_size_MHz": 0.226, "highest_NQR_line_MHz": 0.18}, "H8": {"Vzz_1e21_V_per_m2": 3.29, "asymmetry": 0.18, "isotope": "2H", "quadrupole_coupling_size_MHz": 0.228, "highest_NQR_line_MHz": 0.181}, "H9": {"Vzz_1e21_V_per_m2": 3.17, "asymmetry": 0.18, "isotope": "2H", "quadrupole_coupling_size_MHz": 0.219, "highest_NQR_line_MHz": 0.174}, "O1": {"Vzz_1e21_V_per_m2": -12.6, "asymmetry": 0.49, "isotope": "17O", "quadrupole_coupling_size_MHz": 7.82, "highest_NQR_line_MHz": 2.25}, "O2": {"Vzz_1e21_V_per_m2": -11.8, "asymmetry": 0.76, "isotope": "17O", "quadrupole_coupling_size_MHz": 7.33, "highest_NQR_line_MHz": 2.02}, "N1": {"Vzz_1e21_V_per_m2": -6.16, "asymmetry": 0.67, "Vzz_axis": "at 90° to the line to its nearest atom, an H", "isotope": "14N", "quadrupole_coupling_size_MHz": 3.04, "highest_NQR_line_MHz": 2.79}, "N2": {"Vzz_1e21_V_per_m2": -7.44, "asymmetry": 0.58, "Vzz_axis": "at 88° to the line to its nearest atom, an H", "isotope": "14N", "quadrupole_coupling_size_MHz": 3.68, "highest_NQR_line_MHz": 3.29}, "N3": {"Vzz_1e21_V_per_m2": -6.82, "asymmetry": 0.5, "Vzz_axis": "at 88° to the line to its nearest atom, an H", "isotope": "14N", "quadrupole_coupling_size_MHz": 3.37, "highest_NQR_line_MHz": 2.95}, "N4": {"Vzz_1e21_V_per_m2": -6.6, "asymmetry": 0.43, "Vzz_axis": "at 85° to the line to its nearest atom, an H", "isotope": "14N", "quadrupole_coupling_size_MHz": 3.26, "highest_NQR_line_MHz": 2.79}, "S": {"Vzz_1e21_V_per_m2": 21.0, "asymmetry": 0.6, "isotope": "33S", "quadrupole_coupling_size_MHz": 35.2, "highest_NQR_line_MHz": 18.6}}}, "ground_state": {"method": "r²SCAN+rVV10", "program": "dft", "energy_above_hull_meV_per_atom": 70, "magnetic_order": "none"}, "notes_on_the_results": {"notes": ["By Löwdin's projections, N2's p orbital along the axis of Vzz holds 1.59 electrons, and the two across it 1.24 each on average; N3's p orbital along the axis of Vzz holds 1.64 electrons, and the two across it 1.30 each on average; N4's p orbital along the axis of Vzz holds 1.61 electrons, and the two across it 1.29 each on average. These counts move charge from anions to cations, so they compare only between sites with like neighbours, and to about 0.03 electron. In our tests such counts followed large changes of a gradient, but not always those of about 10%.", "Where the asymmetry is near 1, Vzz's sign and axis say little."]}, "run_times": {"this_property": ["r²SCAN+rVV10 single point with electric field gradients (80 atoms, 60 k-points): 23 s on 16 vCPUs (Intel Xeon).", "r²SCAN+rVV10 single point (80 atoms, 60 k-points): 46 s on 16 vCPUs (Intel Xeon).", "Together these used 18 vCPU-minutes."]}}